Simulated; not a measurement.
{"material": "amorphous SiO₂/largely crystalline HfO₂ with an oxide layer of 75% Ta and 25% Al", "family": "dipole layers between amorphous silica and largely crystalline hafnia", "design": {"dopant": "Al", "codopant": "Ta", "share": 75}, "added_cations_1e14_per_cm2": {"Al": 1.81, "Ta": 5.44}, "method": "Learned potentials made this structure. NEP89 quenched the two films, and PET-MAD relaxed them, and then, with every mass set to 25 u, melted the middle of the stack at 5000 K, held it at 3200 K for 4.5 ps, cooled it to 1400 K in 9 ps and then to 100 K, and relaxed it. r²SCAN at 500 eV (PAW, Γ point, dipole correction) then relaxed it for up to 12 steps, towards 0.12 eV/Å. Atoms tagged 0 stayed where the potentials put them, and those tagged 2 moved as one body. The undoped stacks' and crystalline oxides' values were calculated beforehand in the DFT code, with the same PAW files. A threshold shift is the vacuum step of a blank, which is the same stack with a layer of HfO₂, less this stack's.", "check_against_measurements": "This method missed its check: for six elements, differences between mean shifts were 0.32 V off, where 0.25 was allowed and predicting no change gives 0.44. That supports a large change's direction, and not its size. The other quantities are unchecked. Measured with Al alone, in other stacks: +40 mV for each 10¹⁴/cm² (Suarez-Segovia et al., IEEE Electron Device Letters), and +0.12 V for 0.56 nm of its oxide (Zheng et al., IEEE Transactions on Electron Devices, 2022).", "limits": "There is no silicon channel, gate metal or fixed charge, and the layer was put at the interface by hand. The potentials have no explicit long-range electrostatics. PET-MAD's energies favour large dipoles more than r²SCAN's do, so it probably exaggerates differences between layers. The slab's free faces can set its gap. The melt's height is fixed by an assumed volume for each oxide, which the added thickness mostly repeats.", "note": "This is one small glass. Its step scatters from glass to glass by 0.6 to 1.2 V, depending on the layer, so only the mean of many is a prediction. A state's shares are as the DFT code divides it among the atoms, and another division would give other shares.", "zero_of_the_shifts": "The blank only adds HfO₂ to HfO₂, which should shift nothing, yet its vacuum step lies 0.26 ± 0.05 V from that of the stack with no layer, for an unknown cause. So the zero of these shifts is unsure by about that much, and those from the blank were mostly more negative than the measured ones.", "threshold_shift_of_all_cells_V": {"mean": 0.017, "standard_error": 0.079, "cells": 126, "mean_from_the_stack_with_no_layer": 0.278}, "r2SCAN": {"vacuum_step_hafnia_less_silica_eV": -1.545, "slab_gap_eV": 0.775, "highest_filled_state_shares": {"O": 0.32, "Si": 0.02, "Hf": 0.22, "Ta": 0.44, "Al": 0.0}, "lowest_empty_state_shares": {"O": 0.43, "Si": 0.0, "Hf": 0.52, "Ta": 0.04, "Al": 0.0}, "threshold_shift_V": -0.378, "largest_force_left_eV_per_angstrom": 0.491, "dopants": {"Al": {"effective_coordination_number": 4.08, "oxygen_bond_angstrom": 1.792, "share_of_its_oxygens_on_Si": 0.44, "share_of_its_oxygens_on_Hf": 0.56}, "Ta": {"effective_coordination_number": 4.82, "oxygen_bond_angstrom": 1.943, "share_of_its_oxygens_on_Si": 0.27, "share_of_its_oxygens_on_Hf": 0.69}}, "Si_O_Si_bridges": 40, "oxygens_on_one_Si": 16, "O_O_bonds": 1}, "structure_from_the_learned_potentials": {"cell_angstrom": [10.5, 10.5, 29.0], "elements": "O O O O O Si O Si O O O O Si O Si O Si O Si O O O O Si O Si Si Si O Si O O O Si O Si Si O Si Si O O Si O O Si O Si O O O O O O O Si Si O O O O Si O O O O O O Si O O Si O O O O Hf O Hf Hf Hf Hf O O O O O O O Hf O O O O O O Hf O Hf Hf O O O O O O Hf O O O O Hf O Hf O O O Hf O Hf O O O O Hf O O O O O Hf Hf Hf O O Hf Hf O O Hf O Hf Hf Hf O O O Ta O O O O O O O Ta Al O O Ta O Ta Ta Ta Al O O O O O", "tags": "11101000101010011001111111101001000111111101001000110011101000000100001011211122222121222121112122121111212211212121222222112212221211111211211211111111111111111111111111", "positions_angstrom": [[4.32, 2.248, 9.646], [2.158, 7.841, 9.815], [4.852, 4.224, 13.802], [7.817, 4.798, 7.786], [9.727, 6.494, 12.479], [1.522, 1.25, 6.036], [5.402, 3.393, 7.53], [4.64, 0.647, 6.167], [7.787, 9.499, 9.843], [2.52, 8.545, 5.216], [3.716, 4.611, 9.564], [1.077, 5.396, 6.516], [5.45, 1.187, 9.249], [9.558, 6.74, 7.748], [8.636, 4.002, 6.63], [9.474, 0.921, 8.918], [1.903, 1.065, 14.421], [3.071, 0.876, 5.922], [10.462, 2.067, 8.389], [3.438, 9.052, 11.815], [0.891, 1.174, 13.206], [7.431, 6.98, 8.942], [5.672, 1.998, 13.124], [10.355, 7.789, 13.167], [7.537, 4.855, 12.462], [1.915, 8.678, 11.197], [4.442, 9.429, 10.534], [1.106, 8.886, 5.933], [7.541, 7.318, 11.441], [4.436, 5.568, 5.534], [0.708, 10.421, 5.473], [0.627, 3.165, 9.457], [4.964, 9.688, 5.533], [10.241, 6.297, 6.328], [1.336, 2.779, 5.43], [5.874, 8.099, 14.582], [4.261, 2.88, 13.134], [7.034, 1.525, 9.386], [3.223, 3.219, 10.27], [8.266, 0.573, 9.95], [3.443, 3.316, 11.861], [9.006, 5.375, 10.231], [2.011, 4.146, 6.062], [9.724, 9.299, 13.041], [1.316, 8.785, 7.56], [4.153, 4.334, 8.014], [1.721, 2.534, 10.19], [5.995, 3.208, 6.005], [0.04, 7.7, 5.55], [4.352, 5.691, 7.155], [0.882, 9.857, 11.037], [7.198, 0.348, 15.12], [7.597, 3.036, 5.9], [9.241, 5.176, 5.661], [3.35, 9.917, 9.395], [8.42, 5.977, 11.646], [7.063, 8.056, 10.062], [9.753, 3.099, 7.371], [5.43, 8.212, 10.181], [5.626, 4.54, 5.14], [3.855, 8.33, 7.455], [4.02, 8.399, 5.825], [4.667, 7.1, 5.089], [5.421, 1.825, 5.401], [1.115, 1.322, 7.581], [5.349, 0.228, 10.615], [2.792, 3.655, 7.416], [5.012, 0.698, 7.751], [2.661, 8.774, 8.477], [3.067, 4.83, 5.021], [3.41, 1.691, 13.943], [8.626, 5.834, 8.716], [7.851, 4.583, 17.995], [1.949, 6.899, 15.209], [2.307, 1.923, 23.978], [4.235, 5.832, 18.058], [4.351, 4.622, 19.812], [2.188, 9.984, 14.874], [7.557, 8.321, 23.551], [2.305, 5.734, 22.456], [0.556, 8.322, 23.554], [0.557, 3.07, 23.553], [7.557, 6.848, 22.163], [9.522, 0.207, 19.952], [0.556, 9.572, 21.969], [5.515, 0.648, 20.114], [0.557, 1.599, 22.163], [5.808, 7.176, 23.977], [0.557, 4.322, 21.971], [3.076, 8.158, 14.264], [9.304, 9.615, 23.924], [2.848, 4.256, 15.973], [0.672, 8.438, 17.375], [1.405, 3.098, 18.798], [9.306, 1.923, 23.977], [7.647, 5.907, 14.859], [4.057, 8.32, 23.554], [7.556, 1.598, 22.163], [2.318, 9.833, 17.106], [5.806, 5.734, 22.455], [5.958, 5.814, 20.379], [6.746, 7.007, 18.308], [4.181, 3.355, 18.206], [3.618, 8.456, 16.285], [2.306, 7.174, 23.979], [9.071, 6.834, 16.868], [5.806, 0.485, 22.453], [9.306, 7.174, 23.979], [5.463, 8.568, 19.624], [2.284, 0.601, 20.383], [4.054, 4.32, 21.972], [7.144, 7.637, 20.162], [7.556, 9.571, 21.967], [0.56, 4.721, 19.763], [4.054, 9.57, 21.97], [3.036, 8.602, 18.7], [2.304, 9.616, 23.927], [2.306, 0.485, 22.454], [0.557, 6.849, 22.164], [9.306, 0.486, 22.452], [5.806, 1.925, 23.978], [5.806, 4.366, 23.929], [8.942, 8.149, 19.556], [9.191, 5.56, 20.315], [7.556, 3.07, 23.554], [4.057, 1.598, 22.164], [0.832, 5.499, 17.914], [4.056, 6.847, 22.167], [7.554, 4.321, 21.97], [2.303, 4.365, 23.93], [5.455, 1.758, 18.394], [9.307, 5.735, 22.454], [4.732, 7.718, 17.824], [9.798, 2.72, 17.04], [7.303, 8.468, 14.015], [1.222, 3.494, 16.718], [3.918, 9.959, 19.915], [9.306, 4.364, 23.927], [2.42, 5.316, 20.306], [7.891, 3.959, 19.895], [5.807, 9.616, 23.927], [0.568, 1.487, 19.76], [8.768, 9.365, 15.023], [4.056, 3.07, 23.555], [5.112, 1.74, 16.173], [0.772, 0.29, 18.146], [5.994, 3.234, 19.827], [8.486, 1.827, 16.195], [1.452, 7.858, 12.639], [9.632, 0.643, 15.244], [7.726, 3.034, 14.905], [9.646, 3.023, 19.996], [1.672, 1.684, 15.893], [0.157, 4.824, 15.534], [5.893, 4.741, 16.115], [7.411, 5.989, 16.848], [10.344, 0.257, 12.128], [3.85, 0.404, 18.033], [6.074, 7.667, 16.155], [9.801, 9.389, 18.461], [8.888, 0.881, 11.408], [5.498, 0.85, 14.658], [0.418, 6.483, 16.277], [6.746, 4.451, 14.173], [4.294, 4.474, 16.806], [8.598, 9.626, 17.109], [4.931, 9.531, 14.396], [10.114, 7.738, 14.782], [4.775, 7.132, 13.91], [7.324, 1.639, 17.69]]}, "structure_after_r2SCAN": {"cell_angstrom": [10.5, 10.5, 29.0], "elements": "O O O O O Si O Si O O O O Si O Si O Si O Si O O O O Si O Si Si Si O Si O O O Si O Si Si O Si Si O O Si O O Si O Si O O O O O O O Si Si O O O O Si O O O O O O Si O O Si O O O O Hf O Hf Hf Hf Hf O O O O O O O Hf O O O O O O Hf O Hf Hf O O O O O O Hf O O O O Hf O Hf O O O Hf O Hf O O O O Hf O O O O O Hf Hf Hf O O Hf Hf O O Hf O Hf Hf Hf O O O Ta O O O O O O O Ta Al O O Ta O Ta Ta Ta Al O O O O O", "tags": "11101000101010011001111111101001000111111101001000110011101000000100001011211122222121222121112122121111212211212121222222112212221211111211211211111111111111111111111111", "positions_angstrom": [[4.274, 2.258, 9.547], [2.161, 7.854, 9.793], [4.953, 4.253, 13.722], [7.817, 4.798, 7.786], [9.757, 6.509, 12.469], [1.522, 1.25, 6.036], [5.402, 3.393, 7.53], [4.64, 0.647, 6.167], [7.801, 9.505, 9.829], [2.52, 8.545, 5.216], [3.738, 4.63, 9.562], [1.077, 5.396, 6.516], [5.442, 1.208, 9.242], [9.558, 6.74, 7.748], [8.636, 4.002, 6.63], [9.468, 0.934, 8.902], [1.969, 1.047, 14.33], [3.071, 0.876, 5.922], [10.462, 2.067, 8.389], [3.444, 9.076, 11.781], [0.958, 1.218, 13.121], [7.431, 6.985, 8.927], [5.72, 1.927, 13.337], [10.398, 7.823, 13.121], [7.615, 4.806, 12.408], [1.913, 8.714, 11.168], [4.453, 9.462, 10.527], [1.106, 8.886, 5.933], [7.565, 7.296, 11.412], [4.436, 5.568, 5.534], [0.708, 10.421, 5.473], [0.666, 3.202, 9.408], [4.964, 9.688, 5.533], [10.241, 6.297, 6.328], [1.336, 2.779, 5.43], [5.955, 8.21, 14.445], [4.383, 2.836, 13.167], [7.03, 1.527, 9.366], [3.258, 3.241, 10.287], [8.266, 0.582, 9.951], [3.578, 3.21, 11.844], [9.054, 5.396, 10.208], [2.011, 4.146, 6.062], [9.739, 9.296, 12.941], [1.316, 8.785, 7.56], [4.153, 4.334, 8.014], [1.688, 2.685, 10.277], [5.995, 3.208, 6.005], [0.04, 7.7, 5.55], [4.352, 5.691, 7.155], [0.91, 9.915, 10.994], [6.973, 0.148, 15.752], [7.597, 3.036, 5.9], [9.241, 5.176, 5.661], [3.363, 9.925, 9.367], [8.464, 5.969, 11.643], [7.081, 8.06, 10.061], [9.753, 3.099, 7.371], [5.454, 8.255, 10.178], [5.626, 4.54, 5.14], [3.855, 8.33, 7.455], [4.02, 8.399, 5.825], [4.667, 7.1, 5.089], [5.421, 1.825, 5.401], [1.115, 1.322, 7.581], [5.325, 0.284, 10.616], [2.792, 3.655, 7.416], [5.012, 0.698, 7.751], [2.661, 8.774, 8.477], [3.067, 4.83, 5.021], [3.428, 1.776, 13.995], [8.626, 5.834, 8.716], [8.094, 4.699, 17.899], [2.081, 6.868, 15.095], [2.587, 1.956, 23.918], [4.49, 5.788, 17.963], [4.578, 4.75, 19.736], [2.216, 9.942, 14.67], [7.837, 8.353, 23.491], [2.586, 5.767, 22.396], [0.837, 8.354, 23.494], [0.837, 3.103, 23.493], [7.837, 6.88, 22.103], [9.891, 0.264, 19.938], [0.836, 9.605, 21.909], [5.819, 0.64, 20.192], [0.838, 1.632, 22.104], [6.088, 7.208, 23.917], [0.837, 4.355, 21.911], [3.22, 8.167, 14.156], [9.585, 9.647, 23.864], [3.008, 4.107, 16.033], [0.904, 8.404, 17.307], [1.571, 3.165, 18.656], [9.586, 1.956, 23.917], [7.795, 5.914, 14.73], [4.338, 8.353, 23.494], [7.836, 1.631, 22.103], [2.809, 10.107, 16.844], [6.086, 5.767, 22.395], [6.259, 5.874, 20.324], [6.944, 7.085, 18.176], [4.301, 3.33, 18.39], [3.753, 8.43, 16.157], [2.586, 7.207, 23.92], [9.186, 7.01, 16.721], [6.086, 0.518, 22.393], [9.587, 7.206, 23.919], [5.7, 8.557, 19.564], [2.596, 0.663, 20.354], [4.335, 4.353, 21.912], [7.407, 7.659, 20.02], [7.836, 9.604, 21.907], [0.795, 4.791, 19.654], [4.335, 9.603, 21.91], [3.331, 8.681, 18.564], [2.584, 9.648, 23.868], [2.586, 0.518, 22.394], [0.837, 6.881, 22.104], [9.587, 0.518, 22.392], [6.086, 1.957, 23.918], [6.086, 4.399, 23.87], [9.162, 8.26, 19.408], [9.43, 5.612, 20.255], [7.836, 3.103, 23.494], [4.337, 1.631, 22.104], [0.943, 5.584, 17.863], [4.336, 6.88, 22.107], [7.834, 4.354, 21.91], [2.584, 4.398, 23.87], [5.732, 1.845, 18.552], [9.587, 5.767, 22.394], [4.915, 7.682, 17.695], [9.937, 2.504, 16.882], [7.383, 8.573, 13.845], [1.27, 3.506, 16.598], [4.198, 9.939, 19.833], [9.586, 4.396, 23.867], [2.648, 5.391, 20.265], [8.152, 3.993, 19.767], [6.087, 9.649, 23.867], [0.879, 1.52, 19.678], [8.744, 9.396, 14.983], [4.337, 3.102, 23.495], [5.306, 2.336, 16.322], [1.206, 0.288, 18.126], [6.236, 3.346, 19.887], [8.471, 1.725, 16.178], [1.473, 7.856, 12.551], [9.33, 0.731, 14.738], [7.856, 3.075, 14.976], [9.909, 3.076, 19.925], [1.685, 1.588, 15.833], [0.26, 4.89, 15.513], [6.036, 4.858, 16.03], [7.58, 6.062, 16.698], [10.348, 0.288, 12.124], [4.253, 0.478, 18.062], [6.252, 7.725, 16.01], [10.197, 9.452, 18.364], [8.894, 0.912, 11.385], [5.339, 0.91, 15.051], [0.58, 6.598, 16.209], [6.841, 4.418, 14.152], [4.575, 4.036, 16.719], [9.069, 10.031, 17.03], [5.015, 9.573, 14.259], [10.256, 7.839, 14.739], [4.906, 7.171, 13.782], [7.577, 1.854, 17.92]]}, "run_times": ["melt and quench of 2 cells with the learned potential PET-MAD, 64 runs (170 atoms): 2,696 to 5,265 s each on 4 vCPUs (AMD EPYC, Intel Xeon).", "r²SCAN relaxation, 128 runs (170 atoms): 122 to 1,030 s each on 16 vCPUs (AMD EPYC, Intel Xeon).", "HSE06 single point, 4 runs (170 atoms): 577 to 1,175 s each on 16 vCPUs (Intel Xeon)."]}